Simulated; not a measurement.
{"material": "amorphous Al₆₁Nb₃₉ oxide", "family": "amorphous high-κ oxides", "design": {"base": "Al", "second": "Nb", "second_percent": 39, "third": null, "third_percent": 0, "fourth": null, "fourth_percent": 0, "nitrogen": 0}, "nominal_atomic_percent": {"Al": 21.11, "Nb": 13.49, "O": 65.4}, "method": "One cell of this glass, which learned potentials quenched from the melt and DFT then relaxed. One cell's values scatter about the glass's. Springs kept the hot anions from pairing. So fast a quench leaves more disorder than a real glass has, and the composition may really crystallise or unmix. VASP then calculated the cells in r²SCAN+rVV10 at one k-point, without spin. A cell counts as relaxed if no force is over 0.15 eV/Å. A learned potential proposes how the ions follow a strain or a field, and directions in which it slides are pinned. That can leave one cell's modulus a fifth too high. The moduli are Voigt's averages, an upper bound. Neighbours are counted within 1.32 times the cation's usual distance to its three nearest anions, and their means are over the cations. The mean bond length averages each kind of bond's median. The formation energy is from the elements' crystals and molecules, whose runs had their own cutoff and k-meshes, with no correction. The electrons' responses are plain r²SCAN's. The spectrum is of independent electrons on a finer mesh, with the empty bands raised by HSE06's shift. Tauc's line is fitted where α is 30,000 to 200,000 per cm, and no gap is given where it ends well below the cells' lowest transitions. The index is at 633 nm, from ε∞ in a finite field, with that spectrum's dispersion.", "check_against_measurements": {"summary": "Against measurements on dense films and bulk glasses of oxides and oxynitrides, this method's mean error, and its root-mean-square error in a change, were: density 1% low and 5% (45 cases); Young's modulus 18% low and 21% (29 cases); index 1% high and 3% (34 cases); dielectric constant κ 3% low and 37% (76 cases); Tauc gap 13% low and 23% (31 cases, and 1 with no value). Over amorphous materials of all sorts, they were 1% high and 2% for 50 bond lengths, and 1% high and 13% for 53 coordination numbers. No formation energy or thermal conductivity was compared.", "properties": {"density": {"bar": "met", "least_change_taken_as_resolved": "12%"}, "Young's modulus": {"bar": "missed, with an error in a change of 21% (23% among films), against a bar of 11% and 64% for predicting no change", "least_change_taken_as_resolved": "26%"}, "refractive index": {"bar": "missed, with an error in a change of 4.1% among films, against a bar of 3.5% and 19% for predicting no change", "least_change_taken_as_resolved": "7%"}, "dielectric constant κ": {"bar": "missed, with an error in a change of 37% (45% among films), against a bar of 15% and 90% for predicting no change", "least_change_taken_as_resolved": "57%"}, "Tauc gap": {"bar": "missed, with an error in a change of 23%, against a bar of 9% and 39% for predicting no change", "least_change_taken_as_resolved": "26%"}, "mean bond length": {"bar": "missed, with an error in a change of 2.7% among films, against a bar of 2% and 22% for predicting no change", "least_change_taken_as_resolved": "4%"}, "mean coordination number": {"bar": "missed, with an error in a change of 13% (15% among films), against a bar of 10% and 69% for predicting no change", "least_change_taken_as_resolved": "17%"}}}, "atoms_in_the_cell": {"Al": 21, "Nb": 13, "O": 64}, "density_g_per_cm3": 4.068, "youngs_modulus_gpa": 128.948, "mean_coordination": 5.265, "mean_bond_length_angstrom": 1.9, "formation_energy_ev_per_atom": -3.041, "static_dielectric_constant": 14.552, "refractive_index": 1.953, "tauc_gap_ev": 4.309, "bulk_modulus_gpa": 103.145, "shear_modulus_gpa": 49.916, "electronic_dielectric_constant": 3.671, "hse06_gap_between_levels_at_gamma_ev": 3.79, "failures": [], "structure_from_the_learned_potential": {"cubic_cell_side_angstrom": 10.496, "positions_angstrom": {"Al": [[8.558, 5.276, 7.531], [4.824, 10.275, 5.859], [8.062, 8.557, 0.463], [3.256, 0.844, 4.047], [3.886, 4.198, 4.96], [9.356, 0.818, 1.808], [5.439, 4.263, 7.297], [2.115, 10.293, 7.833], [6.58, 7.427, 8.078], [4.369, 5.814, 2.074], [3.973, 7.9, 4.058], [6.987, 6.683, 2.448], [8.798, 5.238, 4.196], [6.468, 5.506, 10.003], [8.839, 2.936, 6.003], [2.239, 7.72, 1.429], [8.625, 2.975, 9.729], [0.804, 2.995, 0.817], [6.176, 2.241, 4.92], [3.482, 3.205, 1.948], [3.946, 7.901, 7.218]], "Nb": [[7.382, 8.178, 5.54], [1.199, 7.128, 4.626], [3.701, 3.929, 9.716], [9.913, 6.128, 0.165], [6.891, 3.453, 1.732], [0.582, 2.746, 7.832], [5.205, 8.646, 0.138], [10.403, 0.082, 5.06], [2.108, 5.615, 7.11], [2.339, 0.406, 0.814], [6.999, 0.406, 8.469], [1.078, 3.8, 4.246], [9.413, 8.922, 7.848]], "O": [[7.23, 2.051, 9.215], [6.754, 5.252, 8.047], [3.887, 4.998, 6.688], [5.162, 3.078, 0.913], [8.975, 9.242, 5.749], [1.611, 0.541, 4.666], [6.503, 8.282, 1.549], [2.523, 2.548, 0.259], [3.873, 9.626, 4.265], [6.008, 5.544, 1.3], [6.602, 2.425, 3.208], [4.226, 4.312, 3.216], [0.629, 9.566, 7.17], [1.944, 1.555, 7.685], [2.66, 7.005, 8.142], [2.266, 5.241, 4.918], [1.9, 9.41, 1.739], [9.741, 3.358, 4.355], [8.907, 9.804, 1.264], [8.327, 7.07, 7.139], [8.398, 4.738, 5.83], [5.546, 3.75, 5.592], [4.219, 10.14, 0.497], [3.294, 1.44, 2.401], [5.569, 0.478, 7.361], [2.021, 10.289, 9.598], [0.021, 5.747, 3.886], [9.51, 0.683, 3.617], [8.6, 6.937, 1.32], [3.106, 7.434, 5.584], [4.692, 1.31, 4.993], [7.773, 4.384, 10.427], [6.984, 7.188, 9.79], [2.628, 2.837, 4.833], [1.557, 3.467, 2.49], [7.891, 7.001, 4.113], [3.926, 7.411, 0.967], [8.996, 3.422, 7.84], [5.666, 7.407, 6.496], [10.439, 2.64, 9.681], [5.212, 6.863, 3.349], [6.282, 9.51, 5.049], [4.735, 3.079, 8.434], [0.743, 4.119, 6.53], [4.942, 8.16, 8.761], [3.279, 4.813, 1.017], [10.383, 4.519, 0.897], [3.497, 9.622, 6.977], [8.985, 0.177, 8.31], [7.701, 4.872, 2.87], [7.318, 9.042, 7.598], [4.74, 5.426, 9.482], [0.466, 8.732, 4.3], [9.368, 8.257, 9.567], [0.549, 1.28, 1.333], [10.202, 1.688, 6.341], [8.43, 2.281, 1.139], [2.565, 7.165, 3.088], [7.521, 1.847, 5.894], [0.669, 6.772, 6.395], [9.745, 5.674, 8.854], [6.784, 9.804, 10.027], [2.06, 4.26, 8.632], [1.001, 7.014, 0.482]]}}, "structure_relaxed_by_dft": {"cubic_cell_side_angstrom": 10.453, "positions_angstrom": {"Al": [[8.54, 5.255, 7.502], [4.794, 10.238, 5.836], [8.037, 8.52, 0.472], [3.232, 0.89, 4.046], [3.887, 4.192, 4.941], [9.305, 0.828, 1.819], [5.426, 4.267, 7.268], [2.096, 10.244, 7.801], [6.556, 7.391, 8.044], [4.331, 5.808, 2.064], [3.962, 7.882, 4.041], [6.959, 6.655, 2.451], [8.766, 5.198, 4.176], [6.44, 5.497, 9.968], [8.813, 2.918, 5.988], [2.239, 7.69, 1.417], [8.597, 2.971, 9.691], [0.791, 2.982, 0.828], [6.165, 2.233, 4.906], [3.442, 3.207, 1.95], [3.923, 7.855, 7.189]], "Nb": [[7.344, 8.143, 5.513], [1.2, 7.091, 4.601], [3.731, 3.857, 9.705], [9.875, 6.109, 0.156], [6.842, 3.441, 1.724], [0.605, 2.738, 7.817], [5.202, 8.636, 0.13], [10.347, 0.078, 5.039], [2.087, 5.573, 7.094], [2.328, 0.393, 0.817], [6.977, 0.428, 8.417], [1.059, 3.77, 4.252], [9.378, 8.869, 7.815]], "O": [[7.191, 2.062, 9.188], [6.739, 5.254, 8.023], [3.881, 4.998, 6.665], [5.109, 3.066, 0.849], [8.934, 9.205, 5.722], [1.583, 0.56, 4.61], [6.481, 8.257, 1.55], [2.497, 2.53, 0.258], [3.843, 9.607, 4.246], [5.977, 5.515, 1.299], [6.554, 2.397, 3.186], [4.228, 4.302, 3.193], [0.628, 9.522, 7.106], [1.96, 1.547, 7.638], [2.634, 6.969, 8.119], [2.263, 5.207, 4.907], [1.892, 9.365, 1.766], [9.671, 3.33, 4.315], [8.874, 9.774, 1.258], [8.296, 7.044, 7.112], [8.364, 4.714, 5.814], [5.553, 3.757, 5.564], [4.197, 10.126, 0.478], [3.295, 1.444, 2.386], [5.526, 0.466, 7.344], [1.973, 10.233, 9.559], [0.03, 5.688, 3.863], [9.423, 0.683, 3.616], [8.566, 6.898, 1.331], [3.089, 7.408, 5.554], [4.681, 1.32, 4.985], [7.752, 4.386, 10.382], [6.952, 7.181, 9.765], [2.651, 2.82, 4.81], [1.556, 3.458, 2.491], [7.882, 6.958, 4.094], [3.926, 7.393, 0.957], [8.96, 3.405, 7.819], [5.637, 7.369, 6.462], [10.397, 2.61, 9.654], [5.207, 6.844, 3.344], [6.248, 9.473, 5.02], [4.732, 3.053, 8.365], [0.706, 4.098, 6.477], [4.915, 8.11, 8.723], [3.238, 4.812, 1.005], [10.333, 4.5, 0.897], [3.476, 9.575, 6.949], [8.961, 0.176, 8.269], [7.658, 4.832, 2.863], [7.289, 9.007, 7.563], [4.728, 5.382, 9.437], [0.456, 8.686, 4.262], [9.336, 8.203, 9.538], [0.536, 1.279, 1.36], [10.167, 1.685, 6.317], [8.384, 2.285, 1.136], [2.58, 7.103, 3.065], [7.494, 1.817, 5.9], [0.654, 6.746, 6.368], [9.745, 5.64, 8.796], [6.765, 9.785, 9.983], [2.053, 4.214, 8.587], [1.009, 6.984, 0.466]]}}, "run_times": ["melt and quench on the learned potential PET-MAD-S 1.6 (with VASP's single points, to correct its pressure), 6 runs (98 to 104 atoms): 7,409 to 9,032 s each on 4 vCPUs (AMD EPYC).", "r²SCAN+rVV10 relaxation in VASP, 6 runs (98 to 104 atoms): 248 to 656 s each on 16 vCPUs (AMD EPYC, Intel Xeon).", "r²SCAN response to a field in VASP, 4 runs (98 to 99 atoms): 1,070 to 2,228 s each on 16 vCPUs (AMD EPYC, Intel Xeon).", "r²SCAN+rVV10 force constants in VASP, 4 runs (98 to 99 atoms): 491 to 949 s each on 16 vCPUs (AMD EPYC, Intel Xeon).", "r²SCAN+rVV10 elastic constants in VASP, 6 runs (98 to 104 atoms): 669 to 1,033 s each on 16 vCPUs (AMD EPYC, Intel Xeon).", "HSE06 levels in VASP, 4 runs (98 to 99 atoms): 130 to 187 s each on 16 vCPUs (AMD EPYC, Intel Xeon).", "r²SCAN optical spectrum in VASP, 4 runs (98 to 99 atoms): 419 to 982 s each on 16 vCPUs (AMD EPYC, Intel Xeon)."]}